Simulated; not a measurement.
{"series": "Monolayers with Rh on the site of a cation", "what_changes": "the host", "about": "These values are gathered from the members' own records, and the series may have further members that aren't given here. A pair of members is compared in the methods that have both. The methods disagree on it if two put it in opposite orders, each by more than any stated margin, and it's otherwise too close to tell if one is within that margin. Signs are counted likewise. A percentage is null where the mean size is within the margin. Agreement between methods doesn't show that they're right.", "quantities": [{"quantity": "the neutral defect's formation energy, with every element from its own phase, in eV", "methods_and_checks": ["Plane-wave DFT, of single defects or pairs in free-standing monolayers, in cells of 72 to 252 sites at Γ, with no spin–orbit coupling. Each charge's lowest shape and spin was searched for, and charged cells are corrected to a lone defect. HSE06, r²SCAN+rVV10 and rev-vdW-DF2 are relaxed on their own lattices. The screened hybrid, whose exact exchange follows the sheet's screening, is a single point on HSE06's structure. X_Y is X on a site of Y, v a vacancy, ad an adatom and i an interstitial. The levels missed their lab check, by about 15% of the gap against 12 that were measured on substrates, and ordered those no better than chance. HSE06's type of doping was right in 24 of 26 cases. No formation energy was checked against a measurement."], "members": [{"member": "Rh_Mo in MoS₂", "note": "Its reservoir is a metal that HSE06 suits poorly.", "HSE06": 4.01, "r²SCAN+rVV10": 4.07, "rev-vdW-DF2": 4.01}, {"member": "Rh_W in WS₂", "note": "Its reservoir is a metal that HSE06 suits poorly.", "HSE06": 3.72, "r²SCAN+rVV10": 3.79, "rev-vdW-DF2": 3.76}, {"member": "Rh_W in WSe₂", "note": "Its reservoir is a metal that HSE06 suits poorly.", "HSE06": 2.69, "r²SCAN+rVV10": 2.8, "rev-vdW-DF2": 2.78}, {"member": "Rh_Mo in MoSe₂", "note": "Its reservoir is a metal that HSE06 suits poorly.", "HSE06": 2.82, "r²SCAN+rVV10": 3.03, "rev-vdW-DF2": 2.93}, {"member": "Rh_Mo in MoTe₂", "note": "Its reservoir is a metal that HSE06 suits poorly.", "HSE06": 0.86, "r²SCAN+rVV10": 1.23, "rev-vdW-DF2": 1.25}, {"member": "Rh_B in h-BN", "note": "Its reservoir is a metal that HSE06 suits poorly. The defect bends or strains the whole cell, so its energies depend on the cell's size, and a substrate would change them.", "HSE06": 6.75, "r²SCAN+rVV10": 7.34, "rev-vdW-DF2": 7.16}, {"member": "Rh_In in InSe", "note": "Its reservoir is a metal that HSE06 suits poorly.", "HSE06": 1.86, "r²SCAN+rVV10": 2.4, "rev-vdW-DF2": 2.28}, {"member": "Rh_Hf in HfS₂", "note": "Its reservoir is a metal that HSE06 suits poorly. A carrier spreads over the cell, so this value depends on the cell's size. In r²SCAN+rVV10 it moves by +0.09 eV from Γ to the zone's boundary.", "HSE06": 5.05, "r²SCAN+rVV10": 5.17, "rev-vdW-DF2": 4.56}, {"member": "Rh_Pt in PtSe₂", "note": "Its reservoir is a metal that HSE06 suits poorly.", "HSE06": 0.54, "r²SCAN+rVV10": 0.6, "rev-vdW-DF2": 0.6}, {"member": "Rh_Pt in PtS₂", "note": "Its reservoir is a metal that HSE06 suits poorly.", "HSE06": 0.64, "r²SCAN+rVV10": 0.65, "rev-vdW-DF2": 0.63}, {"member": "Rh_Pd in PdSe₂", "note": "Its reservoir is a metal that HSE06 suits poorly.", "HSE06": 0.53, "r²SCAN+rVV10": 0.75, "rev-vdW-DF2": 0.87}, {"member": "Rh_Ga in GaS", "note": "Its reservoir is a metal that HSE06 suits poorly.", "HSE06": 1.93, "r²SCAN+rVV10": 2.38, "rev-vdW-DF2": 2.39}, {"member": "Rh_Pd in PdS₂", "note": "Its reservoir is a metal that HSE06 suits poorly.", "HSE06": 0.35, "r²SCAN+rVV10": 0.52, "rev-vdW-DF2": 0.61}], "agreement": {"margin": 0.1, "all methods": {"on_each_member's_sign": {"agree": 13, "disagree": 0}, "on_each_pair's_order": {"agree": 72, "disagree": 1, "too_close_to_tell": 5}}, "r²SCAN+rVV10 against HSE06": {"on_each_member's_sign": {"agree": 13, "disagree": 0}, "on_each_pair's_order": {"agree": 73, "disagree": 0, "too_close_to_tell": 5}, "mean_difference": 0.229, "mean_absolute_difference_as_percent_of_the_mean_size": 9.4, "mean_absolute_difference_in_changes_between_members_as_percent_of_their_mean_size": 9.7}, "rev-vdW-DF2 against HSE06": {"on_each_member's_sign": {"agree": 13, "disagree": 0}, "on_each_pair's_order": {"agree": 72, "disagree": 1, "too_close_to_tell": 5}, "mean_difference": 0.16, "mean_absolute_difference_as_percent_of_the_mean_size": 9.7, "mean_absolute_difference_in_changes_between_members_as_percent_of_their_mean_size": 12.7}}}, {"quantity": "the (+1/0) level, in eV above the middle of each method's own gap", "methods_and_checks": ["Plane-wave DFT, of single defects or pairs in free-standing monolayers, in cells of 72 to 252 sites at Γ, with no spin–orbit coupling. Each charge's lowest shape and spin was searched for, and charged cells are corrected to a lone defect. HSE06, r²SCAN+rVV10 and rev-vdW-DF2 are relaxed on their own lattices. The screened hybrid, whose exact exchange follows the sheet's screening, is a single point on HSE06's structure. X_Y is X on a site of Y, v a vacancy, ad an adatom and i an interstitial. The levels missed their lab check, by about 15% of the gap against 12 that were measured on substrates, and ordered those no better than chance. HSE06's type of doping was right in 24 of 26 cases. No formation energy was checked against a measurement."], "members": [{"member": "Rh_Mo in MoS₂", "note": "HSE06's gap is 2.22 eV.", "HSE06": -0.28, "screened hybrid": -0.31, "r²SCAN+rVV10": -0.35, "rev-vdW-DF2": -0.27}, {"member": "Rh_W in WS₂", "note": "HSE06's gap is 2.36 eV.", "HSE06": -0.6, "screened hybrid": -0.57, "r²SCAN+rVV10": -0.56, "rev-vdW-DF2": -0.54}, {"member": "Rh_W in WSe₂", "note": "HSE06's gap is 2.08 eV.", "HSE06": -0.42, "screened hybrid": -0.44, "r²SCAN+rVV10": -0.43, "rev-vdW-DF2": -0.35}, {"member": "Rh_Mo in MoSe₂", "note": "HSE06's gap is 1.98 eV. At the charge +1, r²SCAN+rVV10 has another shape or spin than HSE06, and rev-vdW-DF2 starts from that.", "HSE06": -0.34, "screened hybrid": -0.3, "r²SCAN+rVV10": -0.31, "rev-vdW-DF2": -0.4}, {"member": "Rh_Mo in MoTe₂", "note": "HSE06's gap is 1.57 eV.", "HSE06": -0.42, "screened hybrid": -0.32, "r²SCAN+rVV10": -0.32, "rev-vdW-DF2": -0.37}, {"member": "Rh_B in h-BN", "note": "HSE06's gap is 5.67 eV.", "HSE06": -3.08, "screened hybrid": -3.0, "r²SCAN+rVV10": -2.97}, {"member": "Rh_In in InSe", "note": "HSE06's gap is 2.27 eV.", "HSE06": -1.01, "screened hybrid": -1.06, "r²SCAN+rVV10": -0.93, "rev-vdW-DF2": -0.59}, {"member": "Rh_Hf in HfS₂", "note": "HSE06's gap is 2.18 eV. A carrier spreads over the cell at one of the two charges, so this value depends on the cell's size. In r²SCAN+rVV10 it moves by -0.00 eV from Γ to the zone's boundary. At the charge +1 the carrier is lower when spread over the cell in r²SCAN+rVV10, where a higher state that holds it is counted. In HSE06 the charge 0 is never the lowest (negative U).", "HSE06": -0.76, "screened hybrid": -0.93, "r²SCAN+rVV10": -1.28, "rev-vdW-DF2": -1.27}, {"member": "Rh_Pt in PtSe₂", "note": "HSE06's gap is 1.98 eV.", "HSE06": -1.17, "screened hybrid": -1.09, "r²SCAN+rVV10": -1.03, "rev-vdW-DF2": -0.9}, {"member": "Rh_Pt in PtS₂", "note": "HSE06's gap is 2.69 eV.", "HSE06": -1.48, "screened hybrid": -1.37, "r²SCAN+rVV10": -1.23, "rev-vdW-DF2": -1.11}, {"member": "Rh_Pd in PdSe₂", "note": "No such level was found in or near the gap."}, {"member": "Rh_Ga in GaS", "note": "HSE06's gap is 3.24 eV.", "HSE06": -1.56, "screened hybrid": -1.64, "r²SCAN+rVV10": -1.48, "rev-vdW-DF2": -1.23}, {"member": "Rh_Pd in PdS₂", "note": "HSE06's gap is 2.19 eV. At the charge +1 the carrier is lower when spread over the cell in HSE06, where a higher state that holds it is counted.", "HSE06": -1.51, "screened hybrid": -1.31, "r²SCAN+rVV10": -1.15, "rev-vdW-DF2": -1.0}], "agreement": {"margin": 0.1, "all methods": {"on_each_member's_sign": {"agree": 12, "disagree": 0}, "on_each_pair's_order": {"agree": 49, "disagree": 4, "too_close_to_tell": 13}}, "screened hybrid against HSE06": {"on_each_member's_sign": {"agree": 12, "disagree": 0}, "on_each_pair's_order": {"agree": 57, "disagree": 0, "too_close_to_tell": 9}, "mean_difference": 0.0242, "mean_absolute_difference_as_percent_of_the_mean_size": 7.8, "mean_absolute_difference_in_changes_between_members_as_percent_of_their_mean_size": 13.6}, "r²SCAN+rVV10 against HSE06": {"on_each_member's_sign": {"agree": 12, "disagree": 0}, "on_each_pair's_order": {"agree": 52, "disagree": 3, "too_close_to_tell": 11}, "mean_difference": 0.0492, "mean_absolute_difference_as_percent_of_the_mean_size": 14.2, "mean_absolute_difference_in_changes_between_members_as_percent_of_their_mean_size": 25.0}, "rev-vdW-DF2 against HSE06": {"on_each_member's_sign": {"agree": 11, "disagree": 0}, "on_each_pair's_order": {"agree": 39, "disagree": 4, "too_close_to_tell": 12}, "mean_difference": 0.138, "mean_absolute_difference_as_percent_of_the_mean_size": 27.9, "mean_absolute_difference_in_changes_between_members_as_percent_of_their_mean_size": 54.9}}}, {"quantity": "the (0/-1) level, in eV above the middle of each method's own gap", "methods_and_checks": ["Plane-wave DFT, of single defects or pairs in free-standing monolayers, in cells of 72 to 252 sites at Γ, with no spin–orbit coupling. Each charge's lowest shape and spin was searched for, and charged cells are corrected to a lone defect. HSE06, r²SCAN+rVV10 and rev-vdW-DF2 are relaxed on their own lattices. The screened hybrid, whose exact exchange follows the sheet's screening, is a single point on HSE06's structure. X_Y is X on a site of Y, v a vacancy, ad an adatom and i an interstitial. The levels missed their lab check, by about 15% of the gap against 12 that were measured on substrates, and ordered those no better than chance. HSE06's type of doping was right in 24 of 26 cases. No formation energy was checked against a measurement."], "members": [{"member": "Rh_Mo in MoS₂", "note": "HSE06's gap is 2.22 eV.", "HSE06": 0.51, "screened hybrid": 0.55, "r²SCAN+rVV10": 0.5, "rev-vdW-DF2": 0.44}, {"member": "Rh_W in WS₂", "note": "HSE06's gap is 2.36 eV.", "HSE06": 0.43, "screened hybrid": 0.46, "r²SCAN+rVV10": 0.45, "rev-vdW-DF2": 0.37}, {"member": "Rh_W in WSe₂", "note": "HSE06's gap is 2.08 eV.", "HSE06": 0.31, "screened hybrid": 0.34, "r²SCAN+rVV10": 0.33, "rev-vdW-DF2": 0.25}, {"member": "Rh_Mo in MoSe₂", "note": "HSE06's gap is 1.98 eV.", "HSE06": 0.51, "screened hybrid": 0.59, "r²SCAN+rVV10": 0.58, "rev-vdW-DF2": 0.54}, {"member": "Rh_Mo in MoTe₂", "note": "HSE06's gap is 1.57 eV.", "HSE06": 0.24, "screened hybrid": 0.35, "r²SCAN+rVV10": 0.36, "rev-vdW-DF2": 0.39}, {"member": "Rh_B in h-BN", "note": "HSE06's gap is 5.67 eV.", "HSE06": 1.66, "screened hybrid": 1.81, "r²SCAN+rVV10": 1.44, "rev-vdW-DF2": 1.59}, {"member": "Rh_In in InSe", "note": "HSE06's gap is 2.27 eV.", "HSE06": 0.54, "screened hybrid": 0.56, "r²SCAN+rVV10": 0.51, "rev-vdW-DF2": 0.59}, {"member": "Rh_Hf in HfS₂", "note": "HSE06's gap is 2.18 eV. A carrier spreads over the cell, so this is a shallow, band-like level whose depth is mostly set by the cell's size, above all in the screened hybrid. In r²SCAN+rVV10 it moves by -0.05 eV from Γ to the zone's boundary. In HSE06 the charge 0 is never the lowest (negative U).", "HSE06": -0.83, "screened hybrid": -0.86, "r²SCAN+rVV10": -0.6, "rev-vdW-DF2": -0.41}, {"member": "Rh_Pt in PtSe₂", "note": "HSE06's gap is 1.98 eV.", "HSE06": -0.44, "screened hybrid": -0.34, "r²SCAN+rVV10": -0.26, "rev-vdW-DF2": -0.16}, {"member": "Rh_Pt in PtS₂", "note": "HSE06's gap is 2.69 eV.", "HSE06": -0.49, "screened hybrid": -0.38, "r²SCAN+rVV10": -0.28, "rev-vdW-DF2": -0.2}, {"member": "Rh_Pd in PdSe₂", "note": "HSE06's gap is 2.21 eV.", "HSE06": 0.45, "screened hybrid": 0.36, "r²SCAN+rVV10": 0.26, "rev-vdW-DF2": 0.14}, {"member": "Rh_Ga in GaS", "note": "HSE06's gap is 3.24 eV.", "HSE06": 0.25, "screened hybrid": 0.25, "r²SCAN+rVV10": 0.23, "rev-vdW-DF2": 0.2}, {"member": "Rh_Pd in PdS₂", "note": "HSE06's gap is 2.19 eV.", "HSE06": 0.59, "screened hybrid": 0.53, "r²SCAN+rVV10": 0.43, "rev-vdW-DF2": 0.32}], "agreement": {"margin": 0.1, "all methods": {"on_each_member's_sign": {"agree": 13, "disagree": 0}, "on_each_pair's_order": {"agree": 53, "disagree": 2, "too_close_to_tell": 23}}, "screened hybrid against HSE06": {"on_each_member's_sign": {"agree": 13, "disagree": 0}, "on_each_pair's_order": {"agree": 58, "disagree": 0, "too_close_to_tell": 20}, "mean_difference": 0.0377, "mean_absolute_difference_as_percent_of_the_mean_size": 11.7, "mean_absolute_difference_in_changes_between_members_as_percent_of_their_mean_size": 12.7}, "r²SCAN+rVV10 against HSE06": {"on_each_member's_sign": {"agree": 13, "disagree": 0}, "on_each_pair's_order": {"agree": 54, "disagree": 0, "too_close_to_tell": 24}, "mean_difference": 0.0169, "mean_absolute_difference_as_percent_of_the_mean_size": 20.4, "mean_absolute_difference_in_changes_between_members_as_percent_of_their_mean_size": 26.1}, "rev-vdW-DF2 against HSE06": {"on_each_member's_sign": {"agree": 13, "disagree": 0}, "on_each_pair's_order": {"agree": 54, "disagree": 2, "too_close_to_tell": 22}, "mean_difference": 0.0254, "mean_absolute_difference_as_percent_of_the_mean_size": 29.1, "mean_absolute_difference_in_changes_between_members_as_percent_of_their_mean_size": 37.1}}}]}